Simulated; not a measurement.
{"formula": "RuRhPt6", "space_group": "P4/mmm", "property": "orbital make-up of the electronic states", "method": {"name": "r²SCAN, with Löwdin's projections of the states", "program": "our DFT code", "known_error": "In our tests on 61 crystals, our DFT code and VASP agreed within 0.05 eV on a centre and 1 point on a share nine times in ten, but another choice of orbitals often changes a share by 10 to 60% of itself, and typically moves a centre by 0.1 eV, or by 0.3 for an early metal's d and 0.7 for a metal's p."}, "notes": ["Our DFT code projects the states on free atoms' orbitals, made orthogonal by Löwdin's method, and our own script averages over energy, so counts and shares are approximate.", "A shell's centre is the mean energy of the middle 80% of its filled states, over all its element's atoms, and its marks are the means around their 10% and 90% points. Its count includes its share of the bonds, so a formally empty shell has one too.", "Energies are from the Fermi level, and states are counted down to −12 eV. A shell may have gaps between its marks, so its centre is a mean and needn't be a level. Weight in a distant band can pull a mark far out, and the centre too.", "Densities of states are of both spins, and are converged to about 5%, except beside narrow peaks and in dips. Those at the Fermi level are averaged over about 0.1 eV, so beside a steep edge they take in its tail.", "The rest of the states lies in shells that aren't named, such as most elements' outer s, or in no orbital, as between the atoms. Most metals' empty p shells aren't projected on, so their neighbours' counts and shares take in part of that weight.", "These states are calculated without spin–orbit coupling, which would split Pt 5d.", "The remaining notes are on the crystal's structure and ground state.", "The magnetic orders were compared without spin–orbit coupling, which is strong on Ru, and can change which is lowest.", "r²SCAN can give a metal moments that are too large, or that the real one lacks, and can choose the wrong order."], "structure": {"cell": {"a": 3.916, "c": 7.804}, "sites": [["Ru", "1a", 0, 0, 0], ["Rh", "1b", 0, 0, 0.5], ["Pt", "1c", 0.5, 0.5, 0], ["Pt", "1d", 0.5, 0.5, 0.5], ["Pt", "4i", 0, 0.5, 0.2482]], "relaxed_in": "r²SCAN", "starting_structure": "a calculated one from the Alexandria database"}, "values": {"filled_shells": {"Ru 4d": {"electrons_per_atom": 7.1, "centre_eV": -3.13, "lower_mark_eV": -6.3, "upper_mark_eV": -0.6}, "Rh 4d": {"electrons_per_atom": 8.2, "centre_eV": -2.52, "lower_mark_eV": -5.7, "upper_mark_eV": -0.4}, "Pt 5d": {"electrons_per_atom": 8.9, "centre_eV": -3.71, "lower_mark_eV": -6.3, "upper_mark_eV": -0.8}}, "states_at_the_fermi_level_per_eV_per_atom": 1.28, "mean_states_per_eV_per_atom_in_ranges_from_the_fermi_level": {"−1.5 to 0 eV": 1.2, "−0.3 to 0 eV": 1.29, "0 to 0.3 eV": 1.23, "0 to 1.5 eV": 0.77}, "shares_at_the_fermi_level_percent": {"Pt 5d": 68, "Rh 4d": 18, "Ru 4d": 9, "the rest": 5}, "states_at_the_fermi_level_per_eV_per_atom_of_its_element": {"Ru 4d": 0.94, "Rh 4d": 1.83, "Pt 5d": 1.16}}, "ground_state": {"method": "r²SCAN", "program": "our DFT code", "energy_above_hull_meV_per_atom": 25, "magnetic_order": "antiferromagnetic"}, "notes_on_the_results": {"notes": ["Within 1.5 eV of the Fermi level the density of states, per eV and atom and averaged over about 0.1 eV, is highest (1.36) at −0.60 eV. Within 1.5 eV of the Fermi level it is lowest (0.30) at the upper end of that range."]}, "run_times": {"this_property": ["Our DFT code, r²SCAN single point with density of states, 2 runs (16 atoms, 1,377-point k-mesh for the density of states, spin-polarised): 2.1 min (686 k-points) and 3.1 min (225 k-points) on 16 vCPUs."]}}